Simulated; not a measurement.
{"formula": "RbPrNb2O7", "space_group": "Imma", "property": "lattice thermal conductivity", "of": {"temperature_K": 300}, "method": {"name": "harmonic phonons by finite displacements in r²SCAN", "program": "Our DFT code for the forces and phonopy 4.13 for the interpolation, with our own scripts for the force constants and sums", "known_error": "In our tests of r²SCAN, 11 of 136 crystals with a measured structure had an imaginary mode, and in 7 crystals whose lowest mode was at 20i to 73i cm⁻¹, VASP's lay within 9 cm⁻¹ of it."}, "notes": ["Our tests of these vibrations against measurement had no crystal with a partly filled 4f shell in the core.", "The remaining notes are on the crystal's structure and ground state.", "Pr is calculated as trivalent, with its 4f electrons held in the core, so their moment and levels are left out. Its PAW file is pslibrary's, regenerated with an added f projector that was set by agreement with VASP.", "Pr's filled 4f level can really lie above the anions' bands, and narrow the gap greatly.", "The gap in r²SCAN is usually too narrow, unless a real 4f level lies inside it."], "caution": "Some of these results are doubtful; see the notes after them.", "values": {"conductivity_W_per_m_K": null}, "structure": {"cell": {"a": 5.463, "b": 22.111, "c": 5.523}, "sites": [["Rb", "4a", 0, 0, 0], ["Pr", "4e", 0, 0.25, 0.0108], ["Nb", "8h", 0, 0.1475, 0.5045], ["O", "4e", 0, 0.25, 0.4362], ["O", "8g", 0.25, 0.1556, 0.25], ["O", "8g", 0.25, 0.6766, 0.25], ["O", "8h", 0, 0.0685, 0.5545]], "relaxed_in": "r²SCAN", "starting_structure": "a calculated one from the Materials Project"}, "ground_state": {"method": "r²SCAN", "program": "our DFT code", "energy_above_hull_meV_per_atom": 25, "magnetic_order_without_4f_moments": "none"}, "notes_on_the_results": {"notes": ["No conductivity was calculated, since the Boltzmann equation needs every phonon to be real.", "There are imaginary modes at 3 of the 5 wavevectors that were calculated. The lowest calculated mode is 103i cm⁻¹ at Γ. It has 100% of its kinetic energy on O. O moves furthest. So the crystal would distort at 0 K, unless zero-point motion prevents it. Heat can make such a structure stable, which harmonic phonons can't show."]}, "run_times": {"this_property": ["Our DFT code, r²SCAN single point (22 atoms, 72 k-points): 27 s on 4 vCPUs (AMD EPYC).", "Our DFT code, r²SCAN single point, 92 runs: from 13 s (22 atoms, 72 k-points) to 70 s (44 atoms, 36 k-points) on 16 vCPUs (AMD EPYC), summing to 48 min.", "Our DFT code, r²SCAN DFPT permittivity and Born charges with their ground state (22 atoms, 48 k-points, 192-point k-mesh for the field's response in a reduced basis): 6.7 min on 16 vCPUs (AMD EPYC).", "phonopy, phonon spectrum and thermal properties from given force constants (22 atoms): 8 s on 4 vCPUs (AMD EPYC).", "phonopy, phonon density of states from given force constants (22 atoms): 4 s on 4 vCPUs (AMD EPYC).", "Together these used 15 vCPU-hours."]}}